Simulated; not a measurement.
{"formula": "La6ZnSb15", "space_group": "Imm2", "property": "Bader charges", "method": {"name": "r²SCAN+rVV10, with Bader's analysis of the density", "program": "our DFT code", "known_error": "In our tests on over 100 crystals, our DFT code's and VASP's mean charges of an element differed by 0.01 e in the median, and by about 0.3 e at most, in perchlorates, where our DFT code's match a calculation with all the electrons."}, "notes": ["Sites are numbered by element in the order of the structure's list, and are given only where an element's atoms differ by 0.05 e or more.", "A Bader charge is not an oxidation state: in a salt it's usually smaller, and in an alloy it also counts how the atoms share the space.", "Our own script averages the atoms' charges, and gives any maximum of the density on a bond between two like atoms of a non-metal or metalloid to those atoms.", "Electrons between the atoms, as in an electride, count as an atom's unless the density has a maximum there.", "The values leave out spin–orbit coupling."], "values": {"mean_charges_e": {"La": 1.53, "Zn": 0.15, "Sb": -0.62}, "charges_of_unlike_sites_e": {"Sb1": -0.48, "Sb2": -0.05, "Sb3": -0.22, "Sb4": -0.89, "Sb5": -0.7, "Sb6": -0.4, "Sb7": -0.49, "Sb8": -0.57, "Sb9": -1.47, "Sb10": -0.57}, "mean_basin_volumes_Å3": {"La": 23.4, "Zn": 16.2, "Sb": 33.4}}, "structure": {"cell": {"a": 4.317, "b": 19.57, "c": 15.58}, "sites": [["La", "4d", 0, 0.1327, 0], ["La", "4d", 0, 0.137, 0.2736], ["La", "4d", 0, 0.3261, 0.1325], ["Zn", "2a", 0, 0, 0.8784], ["Sb", "2a", 0, 0, 0.1468], ["Sb", "2b", 0, 0.5, 0.0232], ["Sb", "2b", 0, 0.5, 0.2066], ["Sb", "2b", 0, 0.5, 0.4838], ["Sb", "2b", 0, 0.5, 0.7798], ["Sb", "4d", 0, 0.1075, 0.7749], ["Sb", "4d", 0, 0.108, 0.4849], ["Sb", "4d", 0, 0.296, 0.9205], ["Sb", "4d", 0, 0.2993, 0.6353], ["Sb", "4d", 0, 0.3015, 0.3492]], "relaxed_in": "r²SCAN+rVV10", "starting_structure": "a calculated one from the Alexandria database"}, "ground_state": {"method": "r²SCAN+rVV10", "program": "our DFT code", "energy_above_hull_meV_per_atom": 0, "magnetic_order": "none"}, "run_times": {"this_property": ["Our DFT code, r²SCAN+rVV10 single point with Bader charges (22 atoms, 160 k-points): 1.9 min on 16 vCPUs (Intel Xeon)."]}}